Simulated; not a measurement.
{"formula": "Ti3AlC2", "space_group": "P6_3/mmc", "property": "the optical frequencies, with the atoms that move in each", "method": {"name": "lattice dynamics at Γ, starting from the crystal as relaxed in rVV10", "program": "VASP 6.6.1", "run_in": "rVV10", "as_run": ["VASP calculated the vibrations at Γ from displacements in rVV10, for the relaxed crystal."], "in_general": "The harmonic frequencies at the zone centre of the primitive cell are calculated in the ground state's own method and magnetic order, for a metal or an insulator. They leave out the longitudinal shift, anharmonicity and the rest of the zone, so they can't show that a crystal is stable. Against 15 or more crystals' measurements, r²SCAN's and HSE06's highest frequency was typically 2 or 3% off, more if soft. Our DFT code gives the force constants, or VASP the forces on displaced atoms, from which our own scripts take them. The scripts impose the crystal's symmetry and the acoustic sum rule, and find the modes."}, "notes": ["VASP calculated the vibrations at Γ from displacements in rVV10, for the relaxed crystal."], "values": {"lowest_optical_vibration_at_Γ_in_cm⁻¹": 75, "highest_vibration_at_Γ_without_the_longitudinal_shift_in_cm⁻¹": 644}, "structure": {"cell": {"a": 3.091, "c": 18.676}, "sites": [["Ti", "2a", 0, 0, 0], ["Ti", "4f", "1/3", "2/3", 0.1276], ["Al", "2b", 0, 0, 0.25], ["C", "4f", "1/3", "2/3", 0.5697]], "relaxed_in": "rVV10", "starting_structure": "a calculated one from the Materials Project"}, "notes_on_the_results": {"notes": ["Optical vibrations at Γ in cm⁻¹, each with the element that has the largest share of its kinetic energy: 75 (×2, 86% Ti), 115 (87% Ti), 123 (×2, 62% Al), 164 (×2, 84% Al), 178 (×2, 92% Ti), 194 (52% Ti), 196 (×2, 57% Ti), 266 (94% Ti), 269 (×2, 100% Ti), 270 (×2, 98% Ti), 285 (73% Al), 339 (56% Al), 382 (96% Ti), 399 (83% Ti), 524 (83% C), 534 (83% C), 605 (×2, 92% C), 605 (×2, 86% C), 606 (×2, 86% C), 607 (×2, 92% C), 640 (94% C), 644 (94% C).", "Each element's frequency in cm⁻¹, if one of its atoms moved in every primitive cell, all in step, with the other atoms held, as a root mean square over sites and directions: Ti 273, Al 207 and C 568. That leaves out the forces between an atom and its own copies, the nearest 3.1 Å away, so an atom that moved alone could be far faster. The root mean square of all the frequencies at Γ, with the three acoustic ones as zero, is 390 cm⁻¹."]}, "run_times": {"this_calculation": ["VASP, rVV10 forces in one displaced cell for Γ phonons, 7 runs (12 atoms, 768 k-points): 4.0 to 11 min each on 16 vCPUs, summing to 51 min."]}}